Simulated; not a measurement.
{"formula": "Ge2AsS2", "space_group": "C2/m", "property": "electric field gradients and quadrupole couplings", "method": {"name": "r²SCAN+rVV10", "program": "dft", "known_error": "In our tests on 74 crystals, 83 quadrupole couplings of various elements lay typically 10% from the measured ones, and within 25% four times in five, though small ones can be far off."}, "notes": ["The gradients are for atoms at rest. Vzz is the tensor's principal value of largest size. A coupling is the size of eQVzz/h, for the isotope's tabulated quadrupole moment Q (Stone, IAEA, INDC(NDS)-0833, 2021). A site's number counts its element's sites in the structure's order."], "caution": "The crystal's structure or ground state is in some doubt; see the notes after the results.", "values": {"sites": {"Ge1": {"Vzz_1e21_V_per_m2": -1.73, "asymmetry": 0.66, "isotope": "73Ge", "quadrupole_coupling_size_MHz": 8.19, "highest_NQR_line_MHz": 1.32}, "Ge2": {"Vzz_1e21_V_per_m2": 11.1, "asymmetry": 0.8, "isotope": "73Ge", "quadrupole_coupling_size_MHz": 52.8, "highest_NQR_line_MHz": 8.33}, "As": {"Vzz_1e21_V_per_m2": -7.45, "asymmetry": 0.73, "Vzz_axis": "towards a neighbouring Ge", "isotope": "75As", "quadrupole_coupling_size_MHz": 56.0, "highest_NQR_line_MHz": 30.4}, "S1": {"Vzz_1e21_V_per_m2": -10.0, "asymmetry": 0.23, "isotope": "33S", "quadrupole_coupling_size_MHz": 16.8, "highest_NQR_line_MHz": 8.48}, "S2": {"Vzz_1e21_V_per_m2": -11.5, "asymmetry": 0.29, "isotope": "33S", "quadrupole_coupling_size_MHz": 19.3, "highest_NQR_line_MHz": 9.79}}}, "structure": {"cell": {"a": 19.172, "b": 3.482, "c": 7.141, "beta": 97.17}, "sites": [["Ge", "4i", 0.1053, 0, 0.3783], ["Ge", "4i", 0.3371, 0, 0.0869], ["As", "4i", 0.2378, 0, 0.3831], ["S", "4i", 0.0969, 0, 0.759], ["S", "4i", 0.4273, 0, 0.8272]], "relaxed_in": "r²SCAN+rVV10", "starting_structure": "a calculated one from the Alexandria database"}, "ground_state": {"method": "r²SCAN+rVV10", "program": "dft", "energy_above_hull_meV_per_atom": 197, "magnetic_order": "none"}, "notes_on_the_results": {"notes": ["By Löwdin's projections, As's p orbital along the axis of Vzz holds 1.19 electrons, and the two across it 1.03 each on average. These counts move charge from anions to cations, so they compare only between sites with like neighbours, and to about 0.03 electron. In our tests an imbalance of under 0.2 electron followed the gradient poorly.", "At Ge1, Ge2, S1 and S2, a coarser mesh of k-points may change the gradient by up to a quarter, or by 0.04 × 10²¹ V/m² where it is small.", "The remaining notes are on the crystal's structure and ground state.", "Started from a learned potential's guess instead, DFT relaxes the crystal into another form, with space group C2/m and 22.35 Å³ per atom, which is 44 meV per atom lower, and which the energy above the hull doesn't count."]}, "run_times": {"this_property": ["r²SCAN+rVV10 single point with electric field gradients, 2 runs (10 atoms): 15 s (864 k-points) and 33 s (1,920 k-points) on 16 vCPUs (AMD EPYC).", "r²SCAN+rVV10 single point (10 atoms, 400 k-points): 13 s on 16 vCPUs (AMD EPYC).", "Together these used 16 vCPU-minutes."]}}